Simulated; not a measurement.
{"formula": "CaAuGa", "space_group": "Pnma", "property": "vacancy", "of": {"defect": "Ga vacancy", "charge": 0}, "method": {"name": "r²SCAN supercell, relaxed in a fixed cell", "program": "dft", "known_error": "In 25 pure metals the vacancy's energy was 0.3 eV from the measured one on average and up to 1.1 eV off; no alloy or metallic compound was checked, and of magnetic compounds only two oxides, whose O vacancies were 0.3 and 0.9 eV too high."}, "notes": ["It is in a supercell of 48 atoms that repeats every 10.6 Å.", "Its cell was run without spin, so no moment was looked for.", "In the compound the chemical potential of Ga is at most its element's, and wherever it is lower, the vacancy costs less by as much.", "The values leave out spin–orbit coupling.", "The remaining notes are on the crystal's structure and ground state.", "A real form can lie above another if it is made at high pressure or temperature. DFT can also misrank two forms, as r²SCAN puts rutile above anatase, and hcp Co above bcc."], "caution": "The crystal's structure or ground state is in some doubt; see the notes after the results.", "structure": {"cell": {"a": 7.298, "b": 4.548, "c": 7.666}, "sites": [["Ca", "4c", 0.0062, 0.25, 0.1994], ["Au", "4c", 0.2956, 0.25, 0.907], ["Ga", "4c", 0.1802, 0.25, 0.5802]], "relaxed_in": "r²SCAN", "starting_structure": "a measured one from the Crystallography Open Database"}, "values": {"formation_energy_with_its_atom_put_in_its_element_eV": 1.27, "the_same_with_no_atom_moved_eV": 1.49, "element_as": "α-Ga (space group Cmce)", "change_of_net_moment_muB": null}, "ground_state": {"method": "r²SCAN", "program": "dft", "energy_above_hull_meV_per_atom": 7, "magnetic_order": "none"}, "notes_on_the_results": {"notes": ["Relaxing moves the nearest atoms: 4 Au by 0.13 Å outwards on average; 2 Ca by 0.17 Å inwards.", "A learned potential (PET-OMat) gave DFT its first guess, and found no other low minimum by pushing the atoms around this vacancy.", "The remaining notes are on the crystal's structure and ground state.", "The crystal lies 7 meV per atom above another structure of this formula, one built by analogy with a form of AcAuGa, in space group Imm2."]}, "run_times": {"this_property": ["The learned potential PET-OMat, relaxations of a supercell with a vacancy (47 atoms, 1 defect position): 26 s on 16 vCPUs (Intel Xeon).", "r²SCAN relaxation in a fixed cell, 2 runs (16 k-points): 38 s (48 atoms, 4 steps) and 44 s (47 atoms, 5 steps) on 16 vCPUs (AMD EPYC).", "r²SCAN single point, 3 runs: from 19 s (12 atoms, 576 k-points) to 2.7 min (47 atoms, 144 k-points) on 16 vCPUs (AMD EPYC), summing to 3.5 min.", "r²SCAN single point (12 atoms, 64 k-points): 16 s on 4 vCPUs (AMD EPYC).", "Together these used 86 vCPU-minutes.", "Its runs, timed or not, include those on the perfect crystal, but not any shared ones behind its element's energy."]}}